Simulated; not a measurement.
{"formula": "Ba2UMoO6", "space_group": "Fm-3m", "property": "relaxed structure and formation energy", "method": {"name": "r²SCAN+U (U = 1 eV on uranium and 2.7 eV on Mo)", "program": "dft", "known_error": "On oxides and halides of Ce and uranium in our tests, it missed measured formation enthalpies by 0.04 eV per atom on average."}, "notes": ["A learned potential took the relaxation's first steps, and DFT finished it. No distortion of lower symmetry was looked for, except any that an order of spins or orbitals brings, so the crystal may be unstable against one.", "The values with spin–orbit coupling rest on a further run, with no atom moved and the spins started along c. All the others leave it out.", "The hull is built from a list of measured and predicted phases of these elements, in the same method. Most of those were relaxed by a learned potential and then loosely by DFT, which in a few left the potential's cell as it was.", "The energies of the metals with a U, and of O₂, F₂ and Cl₂, each have a shift that is fitted to measured formation enthalpies.", "The formation energy is relative to bcc Ba, uranium's fitted energy, Mo's fitted energy and O₂'s fitted energy.", "Our list of phases has no other structure of this formula, so none was compared.", "The moments on uranium are the spins alone, without the orbital moment, which opposes the spin and is usually as large or larger. The real moments on uranium, and their order, may be quite different, or they may vanish.", "Uranium has no stable isotope, so this crystal is radioactive.", "Its gap is called direct or indirect in the zone of the magnetic cell, which is twice as large as the crystal's primitive cell and folds its bands.", "The formation energy isn't corrected for spin–orbit coupling.", "The gap in r²SCAN+U may be too narrow, but a U on Mo or W can also open a gap in a crystal that is really a metal.", "r²SCAN+U can choose the wrong magnetic order, or give one to a crystal that really has none."], "caution": "Some of these results are doubtful; see the notes after them.", "structure": {"cell": {"a": 8.518}, "sites": [["Ba", "8c", 0.25, 0.25, 0.25], ["U", "4a", 0, 0, 0], ["Mo", "4b", 0.5, 0.5, 0.5], ["O", "24e", 0.2516, 0, 0]], "relaxed_in": "r²SCAN+U (U = 1 eV on uranium and 2.7 eV on Mo)", "before_relaxation": {"source": "a calculated one from the Alexandria database", "space_group": "Fm-3m", "cell": {"a": 8.611}, "sites": [["Ba", "8c", 0.25, 0.25, 0.25], ["U", "4a", 0, 0, 0], ["Mo", "4b", 0.5, 0.5, 0.5], ["O", "24e", 0.2498, 0, 0]]}}, "values": {"formation_energy_eV_per_atom": -3.137, "energy_above_hull_meV_per_atom": 0, "band_gap_eV": 1.97, "gap_is_direct": false, "least_direct_gap_eV": 2.25, "density_g_per_cm3": 7.57, "volume_Å3_per_atom": 15.45, "magnetic_order": "antiferromagnetic", "kind_of_order_is_decided_in_this_method": true, "net_moment_μB_per_formula_unit": 0.0, "band_gap_with_spin_orbit_eV": 1.89, "dimensions_of_bonding": 3, "is_polar": false, "nearest_neighbours_Å": {"Mo–O": 2.12, "U–O": 2.14, "Ba–O": 3.01}, "neighbours": {"Ba": "12 O at 3.01 Å [BaO₁₂ cuboctahedron]", "U": "6 O at 2.14 Å [UO₆ octahedron]", "Mo": "6 O at 2.12 Å [MoO₆ octahedron]", "O": "1 Mo at 2.12 Å, 1 U at 2.14 Å and 4 Ba at 3.01 Å"}, "shortest_distances_of_other_pairs_Å": {"Ba–U": 3.69, "Ba–Mo": 3.69}, "lowest_mixture_of_other_formulas": [{"formula": "Ba2U2O7", "space_group": "Imma", "share_of_atoms": 0.55, "formation_energy_eV_per_atom": -3.538, "structure_is_from": "the Materials Project"}, {"formula": "Ba3Mo2O7", "space_group": "I4/mmm", "share_of_atoms": 0.3, "formation_energy_eV_per_atom": -2.705, "structure_is_by_analogy": true}, {"formula": "BaMoO3", "space_group": "P4/mmm", "share_of_atoms": 0.125, "formation_energy_eV_per_atom": -2.641, "structure_is_by_analogy": true}, {"formula": "Mo", "share_of_atoms": 0.025}], "energy_above_that_mixture_meV_per_atom": -49}, "notes_on_the_results": {"notes": ["Through its 12 O, Ba shares faces with 6 Ba, 4 U and 4 Mo, and corners with 12 Ba. Through its 6 O, U shares faces with 8 Ba, and corners with 6 Mo. Through its 6 O, Mo shares faces with 8 Ba, and corners with 6 U.", "The lowest calculated mixture of competing phases rests on the fitted energy of Mo, with which that metal's compounds are usually off by 0.1 eV for each of its atoms, and seldom by over 0.3. Alloys and other metal-rich compounds of Mo are left out in r²SCAN+U, and one of them might lower the mixture.", "Occupations of the f and d shells' natural orbitals, out of 1 for each spin, with U = 2.7 eV on Mo and 1 eV on uranium: U, majority 1.00, 0.23, 0.21 × 2, 0.12, 0.10 × 2 and minority 0.17 × 2, 0.16, 0.10 × 2, 0.08, 0.00; Mo, majority 0.97 × 3, 0.30 × 2 and minority 0.27, 0.26, 0.12 × 2, 0.11. These 5f orbitals are found without spin–orbit coupling, which would mix them, so the real states are combinations of them.", "The electrons with a U may settle in several states, and this is the lowest that a search found in this cell."]}, "run_times": {"relaxation_and_ground_state": ["The learned potential PET-OMat, first guess at the structure, which DFT may not use (10 atoms): 9 s on 4 vCPUs (AMD EPYC).", "r²SCAN+U single point, 12 runs: from 5 s (10 atoms, 4×4×4 k-mesh, light settings) to 62 s (20 atoms, 108 k-points, spin-polarised) on 4 vCPUs, summing to 4.7 min.", "r²SCAN+U search for the lowest filling of the orbitals, 2 runs (spin-polarised, light settings): 19 s (20 atoms, 8 k-points) and 35 s (10 atoms, 16 k-points) on 4 vCPUs (AMD EPYC).", "r²SCAN+U relaxation (10 atoms, 4×4×4 k-mesh, spin-polarised, 5 steps): 30 s on 4 vCPUs (AMD EPYC).", "r²SCAN+U single point with band energies, 3 runs (20 atoms, 108 k-points, spin-polarised): from 25 s (bands at 47 k-points) to 29 s (bands at 64 k-points) on 16 vCPUs (AMD EPYC), summing to 80 s.", "r²SCAN+U single point with band energies (20 atoms, 36 k-points, bands at 12 k-points, spin-polarised): 66 s on 4 vCPUs (Intel Xeon).", "r²SCAN+U+SOC single point with band energies (20 atoms, 36 k-points, bands at 12 k-points): 74 s on 16 vCPUs (AMD EPYC).", "Together these used 70 vCPU-minutes."]}}